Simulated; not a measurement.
{"what": "Decomposition of ZnI2 in the gas", "formula": "ZnI2", "about": "The first step by which one uncharged molecule falls into two, in the gas, which competes with atomic layer deposition. Routes of several steps, chains of radicals, reactions between molecules and those on surfaces weren't searched, and any of them can be far faster. The molecule is a precursor, a co-reactant or a possible by-product of a cycle that deposits a conductor, and may never have been made. Formulas show which atoms are joined, and no multiple bonds.", "method": {"program": "The DFT code, in Gaussian basis sets, with all electrons and scalar relativity (X2C), but for the values that are marked as in plane waves.", "search": "The learned potential OrbMol-v2 searched each species' shapes, conformers and spins. It also ranked the breaking of every bond outside a ring, and the usual eliminations, in which an atom or group moves through a ring of up to six to another that then leaves. It sought the saddles of up to six with low products. DFT followed the loss of each ligand from a metal, and what the potential found likeliest of the rest. Retro-ene steps, those that break two bonds of a ring, and most within one alkyl group weren't searched.", "structures": "The lowest few forms of each low spin, and the saddles, were relaxed in PBE0-D3(BJ), which also gave the harmonic vibrations. That used x2c-TZVPPall on C and H, and the energies' basis on other atoms.", "energies": "Single points on those structures, each with a search for lower electronic states, in x2c-TZVPPall (quadruple zeta from K on) with added diffuse functions, and with no counterpoise correction. Open shells are unrestricted, and so is a singlet where that lowers it. Each species has the spin that is lowest in ωB97M-V, which is the main method, and a saddle has the molecule's. ωB97M(2) is a double hybrid, which can fail badly for a partly filled d shell.", "CCSD(T)": "On restricted Hartree–Fock orbitals, in x2c-TZVPPall, plus MP2's change on going to x2c-QZVPPall with added diffuse functions. Hf to Hg instead have cc-pwCVTZ-PP and cc-pwCVQZ-PP, with core potentials. The valence is correlated, with any shells just under it. It isn't extrapolated to a complete basis.", "plane_waves": "Four functionals that are used on metals' surfaces are shown for comparison, and enter no rate. They are PAW single points on the same structures and spins, with 10 Å or more between periodic images, and cutoffs centred on 510 or 570 eV. RPBE has no dispersion, and optB88-vdW is close kin to rev-vdW-DF2, so their agreement shows little.", "thermal_terms": "An ideal gas of rigid rotors with unscaled harmonic vibrations, in one conformer. The entropy of modes under about 100 cm⁻¹ is damped by Grimme's formula. All the methods share these terms, and the spin–orbit shift.", "charges_and_bond_orders": "Intrinsic charges come from the DFT code's own form of intrinsic atomic orbitals, and bond orders are Wiberg–Mayer indices in similar orbitals.", "rates": "A channel with a saddle has transition-state theory's rate, with no tunnelling. One without is a rough ceiling, as no path was calculated: the equilibrium constant, times the rate at which its products would rejoin at every collision of hard spheres 5 Å across. That ceiling and kT/h cap every channel. A barrier to rejoining, a change of spin or the need to line up can make the real rate lower by powers of ten. Each is then slowed to 100 Pa of N2 by Lindemann and Hinshelwood's formula, with strong collisions and harmonic states. They're forward rates alone, and an error of 10 kJ/mol changes one 8-fold at 300 °C. The shared entropies' error can be tenfold too, and isn't in the spread."}, "check_against_measurements": "On 36 measured main-group bond enthalpies (nearly all to H, halogens or alkyls, and none of them to Ga or In), ωB97M-V is off by a mean of 10 kJ/mol (3.1%), and passes the marks that were set beforehand. Against 5 measured rates of silanes' and aluminium alkyls' eliminations at high pressure, the rates were off by a mean factor of 18.1 in ωB97M-V, 19.8 in PBE0-D3(BJ) and 86.0 in r²SCAN-D4. As free-energy barriers, in ωB97M-V, 8 differences between them of over 0.2 eV (0.68 on average) were 29% off, and 100% had the right sign. So ωB97M-V missed our pass mark (tenfold, with differences under 50% off and 85% right in sign). No transition metal's rate was checked, nor the slowing at low pressure.", "searched": {"starts_of_the_molecule": 8, "channels_ranked_by_the_learned_potential": 2, "saddles_sought": 1, "saddles_that_it_found": 1}, "channels": [{"reaction": "ZnI2 → ZnI + I", "how": "a ligand leaves the metal", "products_less_the_molecule": {"enthalpy_at_298_K_kJ_per_mol": {"ωB97M-V": 298.9, "PBE0-D3(BJ)": 303.1, "r²SCAN-D4": 303.1, "ωB97M(2)": 313.5, "CCSD(T)": 314.7}, "agreement": "They agree on its sign, and span 16 kJ/mol, or 5% of ωB97M-V's.", "the_same_in_plane_waves": {"rev-vdW-DF2": 289.0, "r²SCAN+rVV10": 304.7, "optB88-vdW": 285.8, "RPBE": 270.3}, "spin–orbit_shift_within_those_kJ_per_mol (self-consistent two-component PBE0's)": -32.2, "PBE0-D3(BJ)_entropy_at_298_K_and_1_bar_J_per_mol_K": 136}, "ceiling_on_the_forward_rate_at_300_°C": {"log10_per_s_in_100_Pa_of_N2": {"ωB97M-V": -16.0, "PBE0-D3(BJ)": -16.4, "r²SCAN-D4": -16.4, "ωB97M(2)": -17.3, "CCSD(T)": -17.4}, "in_ωB97M-V": {"at_high_pressure": {"log10_per_s": -10.3, "Arrhenius_energy_kJ_per_mol": 300, "log10_of_the_prefactor_per_s": 17.0}, "log10_of_the_share_of_10_Pa_of_this_reactant_that_this_step_alone_would_split_at_equilibrium": -8.0}}}, {"reaction": "ZnI2 → Zn + I2", "how": "an elimination", "products_less_the_molecule": {"enthalpy_at_298_K_kJ_per_mol": {"ωB97M-V": 268.7, "PBE0-D3(BJ)": 274.3, "r²SCAN-D4": 287.5, "ωB97M(2)": 281.0, "CCSD(T)": 276.8}, "agreement": "They agree on its sign, and span 19 kJ/mol, or 7% of ωB97M-V's.", "the_same_in_plane_waves": {"rev-vdW-DF2": 227.5, "r²SCAN+rVV10": 286.9, "optB88-vdW": 225.0, "RPBE": 225.0}, "spin–orbit_shift_within_those_kJ_per_mol (self-consistent two-component PBE0's)": -3.4, "PBE0-D3(BJ)_entropy_at_298_K_and_1_bar_J_per_mol_K": 112}, "saddle": "The learned potential found a saddle, but neither PBE0-D3(BJ) nor ωB97M-V gave one from it that joins these. It has no rate."}], "these_channels_together": {"conditions": "10 Pa of the vapour in 100 Pa of N2. In ωB97M-V at 300 °C the fastest is ZnI2 → ZnI + I, which has only a ceiling. It's for single molecules, with no oligomer counted.", "fastest_of_them_at_300_°C": "the same in every method", "log10_of_the_ceiling_on_the_forward_rate_per_s": {"100 °C": {"ωB97M-V": -30.1, "PBE0-D3(BJ)": -30.7, "r²SCAN-D4": -30.7, "ωB97M(2)": -32.0, "CCSD(T)": -32.2}, "200 °C": {"ωB97M-V": -21.5, "PBE0-D3(BJ)": -22.0, "r²SCAN-D4": -22.0, "ωB97M(2)": -23.1, "CCSD(T)": -23.2}, "300 °C": {"ωB97M-V": -16.0, "PBE0-D3(BJ)": -16.4, "r²SCAN-D4": -16.4, "ωB97M(2)": -17.3, "CCSD(T)": -17.4}, "400 °C": {"ωB97M-V": -12.2, "PBE0-D3(BJ)": -12.5, "r²SCAN-D4": -12.5, "ωB97M(2)": -13.2, "CCSD(T)": -13.3}}, "spread_across_methods_in_powers_of_ten": {"100 °C": 2.1, "200 °C": 1.7, "300 °C": 1.4, "400 °C": 1.2}, "°C_at_which_the_ceiling_on_the_forward_rate_reaches_0.01_per_s": {"ωB97M-V": "over 800", "PBE0-D3(BJ)": "over 800", "r²SCAN-D4": "over 800", "ωB97M(2)": "over 800", "CCSD(T)": "over 800"}, "°C_at_which_ZnI2 → ZnI + I_alone_would_split_1%_of_10_Pa_of_its_reactant_at_equilibrium": {"ωB97M-V": 735, "PBE0-D3(BJ)": 750, "r²SCAN-D4": 750, "ωB97M(2)": 785, "CCSD(T)": 790}}, "species": [{"species": "ZnI2", "spin_in_ωB97M-V": "singlet", "in_PBE0-D3(BJ)": {"ligands": [{"ligand": "I", "count": 2, "distances_Å": {"Zn–I": [2.396]}, "summed_bond_order": 0.58, "intrinsic_charge_e": -0.58}], "centre's_charge_e": {"intrinsic": 1.16, "Bader": 0.79}, "dipole_moment_D": 0.0, "highest_filled_level_eV": -7.86, "orbital_gap_eV": 5.98, "zero_point_energy_kJ_per_mol": 3.8, "entropy_at_298_K_J_per_mol_K": 309, "atoms_Å": "Zn 0.000 0.000 0.000; I 0.647 2.002 1.145; I -0.647 -2.002 -1.146"}}, {"species": "ZnI", "spin_in_ωB97M-V": "doublet", "in_PBE0-D3(BJ)": {"ligands": [{"ligand": "I", "count": 1, "distances_Å": {"Zn–I": [2.491]}, "summed_bond_order": 0.6, "intrinsic_charge_e": -0.66}], "centre's_charge_e": {"intrinsic": 0.66, "Bader": 0.42}, "atoms_Å": "Zn 0.000 0.000 0.000; I 0.792 1.991 1.271"}}, {"species": "I", "spin_in_ωB97M-V": "doublet"}, {"species": "Zn", "spin_in_ωB97M-V": "singlet"}, {"species": "I2", "spin_in_ωB97M-V": "singlet", "in_PBE0-D3(BJ)": {"bond_lengths_Å": {"I–I": [2.65]}, "atoms_Å": "I 0.000 0.000 0.000; I 1.816 1.906 -0.337"}}], "relaxed_again_in_plane_waves": {"method": "From the same search, relaxed in rev-vdW-DF2 with the spin held, and with vibrations by finite differences. Its entropy is harmonic, at 1 bar, with softer modes raised to 50 cm⁻¹.", "species": [{"species": "ZnI2", "in_rev-vdW-DF2": {"spin": "singlet", "entropy_at_298_K_J_per_mol_K": 317, "wavenumbers_cm⁻¹_(imaginary_as_negative)": "66 66 152 332"}}]}, "run_times": ["search over shapes, conformers and spins, with the learned potential OrbMol-v2, 3 runs (2 to 3 atoms): 8 to 18 s each on 4 vCPUs (AMD EPYC).", "rev-vdW-DF2 relaxations and vibrations in plane waves, in the DFT code (3 atoms): 274 s on 8 vCPUs (AMD EPYC).", "single points in four functionals in plane waves, in the DFT code, 6 runs (1 to 3 atoms): 57 to 297 s each on 8 vCPUs (AMD EPYC).", "PBE0-D3(BJ) relaxations and vibrations, in the DFT code, 5 runs (1 to 3 atoms): 5 to 177 s each on 4 vCPUs (AMD EPYC).", "single points in four functionals, with PBE0's charges and bond orders, in the DFT code, 5 runs (1 to 3 atoms): 8 to 56 s each on 4 vCPUs (AMD EPYC).", "survey of the ways to fall apart, with the learned potential OrbMol-v2 (3 atoms): 26 s on 4 vCPUs (AMD EPYC).", "PBE0 single points without and with spin–orbit coupling, in the DFT code, 5 runs (1 to 3 atoms): 5 to 23 s each on 4 vCPUs (AMD EPYC).", "CCSD(T) in a triple-zeta basis, and MP2 in a quadruple-zeta one, in the DFT code, 2 runs (2 to 3 atoms): 7 to 11 s each on 8 vCPUs (AMD EPYC).", "CCSD(T) in a triple-zeta basis, and MP2 in a quadruple-zeta one, in the DFT code, 3 runs (1 to 2 atoms): 4 to 25 s each on 4 vCPUs (AMD EPYC).", "search for a saddle point, with the learned potential OrbMol-v2 (3 atoms): 47 s on 4 vCPUs (AMD EPYC).", "PBE0-D3(BJ) saddle search and vibrations, in the DFT code (3 atoms): 451 s on 4 vCPUs (AMD EPYC).", "ωB97M-V saddle search, relaxations and vibrations, in the DFT code (3 atoms): 481 s on 8 vCPUs (AMD EPYC)."]}